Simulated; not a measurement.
{"property": "core-level binding energies and their shifts (XPS)", "surface": "bare Cu(100)", "species": "H2O2 (hydrogen peroxide), adsorbed whole. 2 of its O are each bonded to 1 Cu of the surface.", "structure_from": "r²SCAN+rVV10 in our DFT code relaxed it, after a search with a learned potential. It's the lowest structure found in which the adsorbate stays whole, but the search also met a lower product of a reaction. In that functional it lies at -0.62 eV from the clean slab and the free adsorbate.", "series": ["Core levels after adsorption of oxidants on bare Cu(100), changing the oxidant"], "slab": "The slab was cut from the bulk crystal, with 4 atomic layers. The lowest 2 are held at the bulk's places. Here its cell has 64 Cu, 2 O and 2 H in all, on 1.01 nm², which makes 0.99 of the added species per nm².", "definition": "A binding energy is the energy that takes one electron out of that atom's core shell, with the other electrons relaxed and the nuclei held, as in the main line of an X-ray photoelectron spectrum (XPS). It counts from the Fermi level. For a shift from a gas, the clean face's work function is added. A shift is this line less the other, so that a positive one is a higher binding energy. Its initial-state part is the change in the depth of the shell's Kohn–Sham level without a hole, and its final-state part is the rest, which is negative where the hole is better screened. Satellites, multiplets and vibrations are left out.", "method": "Plane-wave PAW DFT in VASP 6.6.1, in r²SCAN, RPBE and PBEsol, all on that one structure, with a cutoff of 450 eV, real-space projectors, Gaussian smearing of 0.15 eV, a shifted 4×4 mesh, and the Coulomb kernel cut off across the vacuum. The PAW files are Cu, O and H. Each energy is the difference of two self-consistent total energies, with and without the hole (ΔSCF). The hole is spherical and has no spin, and the rest of the core is frozen. The runs have no spin. The electron goes to the Fermi level. Our own classical correction, for a charge and its mirror image with the calculated dipole, takes out the repulsion of the hole's periodic images. Charges are Bader's, from critic2, and count the hole's own. They're only a rough guide to a shift, since a hole makes its atom's basin swell, and the border between two atoms of one element moves easily. So a species' gain of Bader electrons overstates what the hole draws from the slab, most of all where its atom is bonded to the surface. A bond here is a distance within about 0.4 Å of the sum of two covalent radii.", "scale": "The calculation gives only differences, so each functional is made to match one measured line of each element, which no shift depends on: O 1s at 539.9 eV in H2O gas (as given by Ozaki et al., 2016); Cu 2p3/2 at 932.7 eV from the Fermi level in copper (as given by the X-Ray Data Booklet).", "known_errors": "Our lab check was on faces of metals, clean and with atoms or small molecules. r²SCAN missed 19 measured shifts of the substrate's own top atoms by 0.07 eV on average, or 20% of their mean size (RPBE by 0.06 eV and PBEsol by 0.06 eV), and by 0.1 at most, and had the right sign in 15 of the 15 of 0.2 eV or more. It missed 34 binding energies by 0.20 eV on average, or 0.05% (RPBE by 0.26 eV and PBEsol by 0.27 eV), and by 0.7 at most. In a change of those from one species or surface to another it missed by 0.29 eV, or 23% of the changes' mean size. That met our own marks. On the molecules by which we chose the PAW files, r²SCAN's shifts differed on average from those of all-electron PySCF, whose whole core relaxes, by 0.03 eV for O (2%; 8 molecules; 0.05 eV in the final-state part alone) and 0.09 eV for Cu (16%; 3 molecules; 0.10 eV in the final-state part alone). In tests on Al, Cu or Ru, a line moved by 0.02 eV on average and 0.07 at most with the holes twice as far apart, at the same coverage (6 holes, in PBEsol); by 0.01 eV on average and 0.02 at most with a finer k-mesh (6 holes, in PBEsol); by 0.04 eV on average and 0.14 at most with a cutoff of 600 eV and exact projectors (6 holes, in r²SCAN). At the top of a tall species the holes' distance moved one by 0.11 eV. No thicker slab of a metal was tested. No shift of a surface species from a free molecule was checked against measurements, and such a one also has the error of the face's vacuum level. The lines are for this coverage, and include the field of the species in the other cells. In three PBEsol tests outside metals, a quarter of the coverage moved a line by 0.14 to 0.37 eV, or 14 to 27% of the species' change to the vacuum level. A line also depends on its structure: bonds 0.02 Å shorter moved one molecule's Hf 4f by 0.22 eV.", "substrate": {"about": "Its own lines are of a hole in a supercell of 64 atoms of the bulk crystal, at the slab's calculated lattice. The scales' crystals have lattices of their own, so even a pure metal's line can differ a little from the one that sets its scale.", "binding_energy_eV": {"Cu 2p3/2": {"r²SCAN": 932.8, "RPBE": 932.81, "PBEsol": 932.81}}, "clean_face's_work_function_eV": {"r²SCAN": 4.59, "RPBE": 4.37, "PBEsol": 4.68}, "work_function_with_the_species_in_r²SCAN_eV": 4.09}, "lines": [{"line": "O 1s", "atom": "O1", "which_is": "O in H2O2, bonded to H and O, and to Cu of the surface", "atoms_like_it_with_itself": 2, "bond_lengths_ang": {"H": [0.97], "O": [1.51], "surface Cu": [2.19]}, "height_over_the_clean_face's_outermost_heavy_atom_ang": 2.2, "binding_energy_eV": {"r²SCAN": 532.3, "RPBE": 532.21, "PBEsol": 532.31}, "shifts": [{"from": "free H2O2's O bonded to H and O", "eV": {"r²SCAN": -3.99, "RPBE": -4.26, "PBEsol": -3.98}, "initial-state_part_in_r²SCAN_eV": 1.87, "final-state_part_in_r²SCAN_eV": -5.86}], "in_r²SCAN": {"bader_charge_without_and_with_the_hole_e": [-0.68, -0.64], "species'_gain_of_bader_electrons_with_the_hole": 1.01, "correction_for_the_hole's_images_already_included_eV": 0.0}}, {"line": "Cu 2p3/2", "atom": "Cu2", "which_is": "surface Cu bonded to 8 Cu, and to O of the species", "atoms_like_it_with_itself": 2, "bond_lengths_ang": {"Cu": "2.49 to 2.63", "species O": [2.19]}, "height_over_the_clean_face's_outermost_heavy_atom_ang": 0.1, "binding_energy_eV": {"r²SCAN": 932.41, "RPBE": 932.4, "PBEsol": 932.4}, "shifts": [{"from": "the substrate's own line", "eV": {"r²SCAN": -0.39, "RPBE": -0.41, "PBEsol": -0.41}, "initial-state_part_in_r²SCAN_eV": -0.6, "final-state_part_in_r²SCAN_eV": 0.21}], "in_r²SCAN": {"bader_charge_without_and_with_the_hole_e": [0.13, 0.61], "correction_for_the_hole's_images_already_included_eV": 0.0}}], "agreement_of_the_functionals": {"shifts_whose_sign_they_agree_on": 2, "shifts_whose_sign_they_disagree_on": 0, "their_mean_span": "0.15 eV, or 7% of the shifts' mean size"}, "clean_face's_top_atoms'_binding_energies_in_r²SCAN_eV": ["Cu bonded to 8 Cu, 0.0 Å deep: 932.43", "Cu bonded to 12 Cu, 1.7 Å deep: 932.76"], "structure": {"about": "In Å, with z along the outward normal. The atoms with lines are numbered, and the rest of the species and the slab's nearest atoms follow.", "cell_ang": [[10.07, 0.0, 0.0], [0.0, 10.07, 0.0], [0.0, 0.0, 18.0]], "atoms": ["O1 0.00 0.00 0.00", "Cu2 -2.06 0.09 -2.12", "O -1.50 0.18 0.00", "H -1.53 1.13 0.22", "H 0.03 -0.95 0.22", "Cu 0.57 0.09 -2.12", "Cu -3.26 -1.16 -3.91", "Cu -3.26 1.34 -3.91", "Cu -4.55 0.09 -2.18", "Cu -0.75 -1.15 -3.89", "Cu -0.75 1.33 -3.89", "Cu -2.01 -2.46 -2.19", "Cu -2.01 2.64 -2.20", "Cu 0.52 -2.46 -2.20", "Cu 0.51 2.64 -2.19", "Cu -4.52 -2.42 -2.18", "Cu -4.52 2.61 -2.18"]}, "run_times": ["the ground state of a slab in VASP, in PBEsol and then RPBE and then r²SCAN (68 atoms): 2,450 s on 16 vCPUs (Intel Xeon).", "a core hole of a slab in VASP, in PBEsol and then RPBE and then r²SCAN, 2 runs (68 atoms): 1,111 to 2,465 s each on 16 vCPUs (AMD EPYC)."]}